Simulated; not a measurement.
{"formula": "Ba2ZrS4", "space_group": "I4/mmm", "property": "refractive index and optical absorption", "method": {"name": "r²SCAN+rVV10 by independent particles, moved to HSE06's gap, without excitons, local fields, phonons or spin–orbit coupling", "program": "dft", "known_error": "In our tests on 54 crystals with direct gaps over 1.2 eV, it missed the refractive index measured below the gap by 3% on average, while Abbe numbers were about a quarter too high, and absorption near the edge was often only half the measured."}, "notes": ["The onsets share the error of HSE06's gap. In our tests on 150 semiconductors to which it gave 1 to 4 eV, HSE06 missed the measured gap by 0.3 eV on average, and was up to about 1 eV too narrow in ionic ones."], "caution": "Some of these results are doubtful; see the notes after them.", "values": {"refractive_index_at_long_wavelengths": 2.52, "electronic_permittivity": 6.37, "refractive_index_at_589_nm": 2.79, "refractive_index_at_589_nm_by_polarisation": {"across c": 2.8, "along c": 2.77}, "birefringence_at_long_wavelengths": 0.03, "birefringence_at_589_nm": 0.024, "abbe_number": null, "onset_of_direct_absorption_at_1_per_μm_eV": 1.67, "onset_above_band_gap_eV": 0.31, "onset_of_direct_absorption_at_10_per_μm_eV": 2.66, "direct_absorption_at_589_nm_per_μm": 0.93, "efficiency_of_an_ideal_solar_cell_0.5_μm_thick_by_direct_absorption_percent": 19.0}, "structure": {"cell": {"a": 4.96, "c": 15.76}, "sites": [["Ba", "4e", 0, 0, 0.3582], ["Zr", "2a", 0, 0, 0], ["S", "4c", 0, 0.5, 0], ["S", "4e", 0, 0, 0.1636]], "relaxed_in": "r²SCAN+rVV10", "starting_structure": "a calculated one from the Materials Project"}, "ground_state": {"method": "r²SCAN+rVV10", "program": "dft", "energy_above_hull_meV_per_atom": 0, "magnetic_order": "none"}, "notes_on_the_results": {"notes": ["Every transition is moved up by 0.48 eV, which makes the least direct gap 1.52 eV, as in HSE06. The band gap in HSE06 is 1.36 eV, and without phonons nothing is absorbed between the two.", "The transition across r²SCAN+rVV10's least direct gap, at Γ, is forbidden or nearly so: its Kane energy 2|p|²/m is under 0.01 eV. The first transition at that point whose mean Kane energy is 1 eV or more lies 0.84 eV higher.", "Some polarisation reaches 1 per μm at 1.65 eV, and at 2.57 eV all of them do, a spread of 0.92 eV. By axis, it is first reached at 1.65 eV across c and 2.57 eV along c.", "Up to 9 eV, the mean ε₂, smoothed, has peaks of 0.42 at 1.8 eV, 9.3 at 3.6 eV, 5.8 at 5.1 eV and 7.2 at 7.3 eV.", "Light of 589 nm lies above the direct gap, so the index there is the real part of a complex one, which we haven't tested and which can change fast with the wavelength. The mean index rises by 0.3946 from 656 to 486 nm, for an Abbe number of 4.5, which doesn't count, since the crystal absorbs at or near those wavelengths.", "Sunlight (AM1.5G) offers 34.5 mA/cm² above the band gap of 1.36 eV, of which a film 500 nm thick on a mirror, with no reflection at its front, absorbs 19.7. With only the radiative loss of a perfect absorber with that gap, a film's efficiency would be 19.0%.", "The remaining notes are on the crystal's structure and ground state.", "At its size, the gap in r²SCAN+rVV10 is typically 20 to 40% too narrow, by our tests, and can be under half the real one."]}, "run_times": {"this_property": ["HSE06 single point with band energies (7 atoms, 72 k-points, bands at 1 k-point): 20 s on 16 vCPUs (AMD EPYC).", "r²SCAN+rVV10 single point with independent-particle optics, 2 runs (7 atoms, 147 k-points): 14 s (1 k-point for the optics, 27 empty bands) and 94 s (51 empty bands) on 4 vCPUs (Intel Xeon).", "Together these used 13 vCPU-minutes."]}}